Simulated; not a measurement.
{"formula": "Mo2RhIr", "space_group": "Pmm2", "property": "relaxed structure and formation energy", "method": {"name": "r²SCAN", "program": "dft", "known_error": "On alloys and other crystals with few anions or none in our tests, it missed measured formation enthalpies by 0.05 eV per atom and volumes by 1.5% on average. Its competing phases and elements may have used any of our builds. Put on one zero, their energies agreed within 0.13 meV per atom in nine of ten, but about one magnetic run in fifty ended in another state."}, "notes": ["A learned potential took the relaxation's first steps, and DFT finished it. No distortion of lower symmetry was looked for, except any that an order of spins or orbitals brings, so the crystal may be unstable against one.", "The values with spin–orbit coupling rest on a further run, with no atom moved. All the others leave it out.", "The hull is built from a list of measured and predicted phases of these elements, in the same method. Most of those were relaxed by a learned potential and then loosely by DFT, which in a few left the potential's cell as it was.", "In our tests the cohesive energies of 22 transition metals missed by 0.4 eV per atom on average, and a compound carries its elements' errors in proportion.", "The states at the Fermi level are averaged over about 0.1 eV.", "A label such as Mo1 counts that element's sites, in the structure's order.", "The formation energy is relative to bcc Mo, fcc Rh and fcc Ir.", "Our list of phases has no other structure of this formula, so none was compared."], "structure": {"cell": {"a": 2.748, "b": 4.421, "c": 4.81}, "sites": [["Mo", "1a", 0, 0, 0], ["Mo", "1b", 0, 0.5, 0.3425], ["Rh", "1c", 0.5, 0, 0.4944], ["Ir", "1d", 0.5, 0.5, 0.8442]], "relaxed_in": "r²SCAN", "before_relaxation": {"source": "a calculated one from the Open Quantum Materials Database", "space_group": "Pmm2", "cell": {"a": 2.767, "b": 4.447, "c": 4.836}, "sites": [["Mo", "1a", 0, 0, 0], ["Mo", "1b", 0, 0.5, 0.341], ["Rh", "1c", 0.5, 0, 0.4948], ["Ir", "1d", 0.5, 0.5, 0.8454]]}}, "values": {"formation_energy_eV_per_atom": -0.27, "energy_above_hull_meV_per_atom": 0, "cohesive_energy_eV_per_atom": 6.23, "band_gap_eV": 0.0, "states_at_fermi_level_per_eV_per_atom": 0.69, "unenhanced_sommerfeld_coefficient_mJ_per_K2_per_mol_of_atoms": 1.62, "density_g_per_cm3": 13.84, "volume_Å3_per_atom": 14.61, "magnetic_order": "none", "formation_energy_with_spin_orbit_eV_per_atom": -0.27, "band_gap_with_spin_orbit_eV": 0.0, "states_at_fermi_level_with_spin_orbit_per_eV_per_atom": 0.69, "dimensions_of_bonding": 3, "is_polar": true, "nearest_neighbours_Å": {"Mo–Rh": 2.7, "Mo–Ir": 2.71}, "neighbours": {"Mo1": "4 Ir at 2.71 Å, 4 Rh (2 at 2.75 and 2 at 2.79 Å) and 4 Mo (2 at 2.75 and 2 at 2.76 Å) [anticuboctahedron]", "Mo2": "4 Rh at 2.70 Å, 4 Mo (2 at 2.75 and 2 at 2.76 Å) and 4 Ir (2 at 2.76 and 2 at 2.78 Å) [anticuboctahedron]", "Rh": "8 Mo (4 at 2.70, 2 at 2.75 and 2 at 2.79 Å), 2 Rh at 2.75 Å and 2 Ir at 2.78 Å [anticuboctahedron]", "Ir": "8 Mo (4 at 2.71, 2 at 2.76 and 2 at 2.78 Å), 2 Ir at 2.75 Å and 2 Rh at 2.78 Å [anticuboctahedron]"}, "lowest_mixture_of_other_formulas": [{"formula": "MoIr", "space_group": "Pmma", "share_of_atoms": 0.5, "formation_energy_eV_per_atom": -0.34, "structure_is_from": "the Materials Project"}, {"formula": "MoRh2", "space_group": "Pnma", "share_of_atoms": 0.375, "formation_energy_eV_per_atom": -0.256, "structure_is_from": "Alexandria"}, {"formula": "Mo", "share_of_atoms": 0.125}], "energy_above_that_mixture_meV_per_atom": -4}, "notes_on_the_results": {"notes": ["No lower state came from starting with parallel or opposed spins."]}, "run_times": {"relaxation_and_ground_state": ["The learned potential PET-MAD, first guess at the structure, which DFT may not use (4 atoms): 12 s on 4 vCPUs (AMD EPYC).", "r²SCAN single point, 19 runs: from 8 s (4 atoms, 540 k-points, light settings) to 27 s (8 atoms, 294 k-points, spin-polarised, light settings) on 4 vCPUs (AMD EPYC), summing to 4.5 min.", "r²SCAN relaxation (4 atoms, 648 k-points, 5 steps): 15 s on 4 vCPUs (AMD EPYC).", "r²SCAN relaxation (4 atoms, 3,520 k-points, 6 steps): 27 s on 16 vCPUs (AMD EPYC).", "r²SCAN single point with band energies (4 atoms, 756 k-points, bands at 569 k-points): 17 s on 4 vCPUs (AMD EPYC).", "r²SCAN single point with density of states (4 atoms, 2,592 k-points): 29 s on 4 vCPUs (AMD EPYC).", "r²SCAN+SOC single point with density of states (4 atoms, 2,592 k-points): 30 s on 16 vCPUs (AMD EPYC).", "Together these used 38 vCPU-minutes."]}}